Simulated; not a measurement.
{"formula": "YPd4Au7", "space_group": "P-1", "property": "orbital make-up of the electronic states", "method": {"name": "r²SCAN, with Löwdin's projections of the states", "program": "our DFT code", "known_error": "In our tests on 61 crystals, our DFT code and VASP agreed within 0.05 eV on a centre and 1 point on a share nine times in ten, but another choice of orbitals often changes a share by 10 to 60% of itself, and typically moves a centre by 0.1 eV, or by 0.3 for an early metal's d and 0.7 for a metal's p."}, "notes": ["Our DFT code projects the states on free atoms' orbitals, made orthogonal by Löwdin's method, and our own script averages over energy, so counts and shares are approximate.", "A shell's centre is the mean energy of the middle 80% of its filled states, over all its element's atoms, and its marks are the means around their 10% and 90% points. Its count includes its share of the bonds, so a formally empty shell has one too.", "Energies are from the Fermi level, and states are counted down to −12 eV, or −17 for Y 4d. A shell may have gaps between its marks, so its centre is a mean and needn't be a level. Weight in a distant band can pull a mark far out, and the centre too.", "Densities of states are of both spins, and are converged to about 5%, except beside narrow peaks and in dips. Those at the Fermi level are averaged over about 0.1 eV, so beside a steep edge they take in its tail.", "The d shell of Y is wide enough to take in part of the neighbours' states, so its weight in the filled states and at the Fermi level can be too high.", "These states are calculated without spin–orbit coupling, which would split Au 5d."], "caution": "Some of these results are doubtful; see the notes after them.", "values": {"filled_shells": {"Y 4d": {"electrons_per_atom": 2.1, "centre_eV": -3.71, "lower_mark_eV": -6.3, "upper_mark_eV": -0.8}, "Pd 4d": {"electrons_per_atom": 9.4, "centre_eV": -2.33, "lower_mark_eV": -4.8, "upper_mark_eV": -1.0}, "Au 5d": {"electrons_per_atom": 9.7, "centre_eV": -4.42, "lower_mark_eV": -6.1, "upper_mark_eV": -2.2}}, "states_at_the_fermi_level_per_eV_per_atom": 0.32, "mean_states_per_eV_per_atom_in_ranges_from_the_fermi_level": {"−1.5 to 0 eV": 0.87, "−0.3 to 0 eV": 0.33, "0 to 0.3 eV": 0.31, "0 to 1.5 eV": 0.32}, "shares_at_the_fermi_level_percent": {"Pd 4d": 27, "Au 5d": 16, "Y 4d": 10, "the rest": 46}, "states_at_the_fermi_level_per_eV_per_atom_of_its_element": {"Y 4d": 0.4, "Pd 4d": 0.26, "Au 5d": 0.089}}, "structure": {"cell": {"a": 5.838, "b": 6.41, "c": 6.498, "alpha": 72.51, "beta": 63.87, "gamma": 76.77}, "sites": [["Y", "1a", 0, 0, 0], ["Pd", "2i", 0.1644, 0.6749, 0.3368], ["Pd", "2i", 0.4162, 0.6646, 0.8331], ["Au", "1d", 0.5, 0, 0], ["Au", "2i", 0.0893, 0.3484, 0.1701], ["Au", "2i", 0.2539, 0.0011, 0.4939], ["Au", "2i", 0.3369, 0.3369, 0.6624]], "relaxed_in": "r²SCAN", "starting_structure": "a calculated one from the Alexandria database"}, "ground_state": {"method": "r²SCAN", "program": "our DFT code", "energy_above_hull_meV_per_atom": 33, "magnetic_order": "none"}, "notes_on_the_results": {"notes": ["Within 1.5 eV of the Fermi level the density of states, per eV and atom and averaged over about 0.1 eV, is highest (1.88) at −1.25 eV. Within 1.5 eV of the Fermi level it is lowest (0.28) at +0.35 eV.", "The rest of the states lies in shells that aren't named, such as most elements' outer s, or in no orbital, as between the atoms. At the Fermi level it is so large that the named shells are a poor description. Most metals' empty p shells aren't projected on, so their neighbours' counts and shares take in part of that weight."]}, "run_times": {"this_property": ["Our DFT code, r²SCAN single point with density of states (12 atoms, 252 k-points, 1,716-point k-mesh for the density of states): 70 s on 16 vCPUs (AMD EPYC)."]}}